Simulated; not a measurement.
{"formula": "TlAuPuTe3", "space_group": "Cmcm", "property": "effective masses", "method": {"name": "r²SCAN+rVV10 without spin–orbit coupling or phonons, as the bare bands' conductivity masses, averaged over each edge's carriers at 300 K", "program": "The DFT code and BoltzTraP2 26.3.1", "known_error": "We have no test on magnets or on bands as narrow as its electrons', whose masses depend strongly on the functional, and whose real carriers often hop as small polarons."}, "notes": ["A carrier's mass is the harmonic mean over directions.", "The distance to the next band is the least at one k-point, among the states within 0.1 eV of the edge.", "The moments are held in their order, which a real crystal may have lost at 300 K. Another order, even of nearly the same energy, can halve or double a heavy mass.", "In reality an actinide's 5f bands are much changed by spin–orbit coupling and by correlation, which are left out, so the figures for any edge that is made of them are only a rough guide.", "The remaining notes are on the crystal's structure and ground state.", "A partly filled 5f shell has several states in r²SCAN, and a calculation can end in one that is up to 0.1 eV per atom above the lowest, with another gap and another ranking of the magnetic orders.", "The ground state leaves out spin–orbit coupling, which may narrow or close its gap.", "Without spin–orbit coupling, a narrow gap in r²SCAN+rVV10 of a compound of Sb, Te, Hg or Tl can be too wide as well as too narrow.", "r²SCAN+rVV10 can choose the wrong magnetic order, or give one to a crystal that really has none."], "caution": "Some of these results are doubtful; see the notes after them.", "values": {"electron_mass_mₑ": 11, "electron_masses_by_direction_mₑ": {"along a": 5.8, "along c": 17, "along b": 30}, "electron_density_of_states_mass_mₑ": 12, "effective_density_of_conduction_states_at_300_K_per_cm3": 1e+21, "distance_to_the_next_conduction_band_of_its_spin_eV": 0.0, "hole_mass_mₑ": 1.3, "hole_masses_by_direction_mₑ": {"along b": 0.64, "along a": 2.3, "along c": 2.7}, "hole_density_of_states_mass_mₑ": 2.6, "effective_density_of_valence_states_at_300_K_per_cm3": 1e+20, "distance_to_the_next_valence_band_of_its_spin_eV": 0.0}, "structure": {"cell": {"a": 4.327, "b": 15.393, "c": 11.06}, "sites": [["Tl", "4c", 0, 0.2364, 0.25], ["Au", "4c", 0, 0.5303, 0.25], ["Pu", "4a", 0, 0, 0], ["Te", "4c", 0, 0.9148, 0.25], ["Te", "8f", 0, 0.3624, 0.5515]], "relaxed_in": "r²SCAN+rVV10", "starting_structure": "a calculated one from the Alexandria database"}, "ground_state": {"method": "r²SCAN+rVV10", "program": "dft", "energy_above_hull_meV_per_atom": 9, "magnetic_order": "antiferromagnetic"}, "notes_on_the_results": {"notes": ["HSE06 leaves no gap, so the real crystal may be a semimetal without these band edges.", "The magnetic cell is twice as large as the crystal's primitive cell. That folds the bands, so the next band can be the same one, brought from another wavevector.", "The remaining notes are on the crystal's structure and ground state.", "The ground state's moments on plutonium are the spins alone, without the orbital moments that spin–orbit coupling brings. The real moments on plutonium, and their order, may be quite different, or they may vanish."]}, "run_times": {"this_property": ["r²SCAN+rVV10 single point with band energies, with its SCF unconverged, 9 runs (24 atoms, 160 k-points, spin-polarised): from 13 min to 23 min (both of those: bands at 160 k-points) on 16 vCPUs (Intel Xeon), summing to 2.6 h.", "r²SCAN+rVV10 single point with band energies, 9 runs (24 atoms, 160 k-points, spin-polarised): from 8.8 min (bands at 22 k-points) to 17 min (bands at 215 k-points) on 16 vCPUs (Intel Xeon), summing to 2.0 h.", "BoltzTraP2, band interpolation and Boltzmann transport (24 atoms, 30 bands, 579 irreducible k-points): 11 s on 4 vCPUs (Intel Xeon).", "Together these used 73 vCPU-hours."]}}